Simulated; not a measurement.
{"formula": "TiGe2O6", "space_group": "C2/c", "property": "phonon spectrum", "method": {"name": "harmonic phonons by finite displacements in r²SCAN", "program": "The DFT code for the forces and phonopy 4.13 for the interpolation, with our own scripts for the force constants and sums", "known_error": "In our tests of r²SCAN on insulators without moments, the highest optical frequency at Γ, without any longitudinal shift, was typically 1.3% from the measured one (91 crystals) and the entropy at 298 K 1.2% (62), with nine in ten within about 6 and 4%, but one soft polar mode was 30% too low."}, "notes": ["The force constants are from frozen waves at 6 distinct wavevectors, on a superlattice that is at least 11 Å across.", "The LO–TO splitting is from Born charges and ε∞ found by perturbation theory with r²SCAN.", "The optical frequencies at Γ are without the shift of the longitudinal modes.", "The sums over the modes are given whether or not the crystal survives to each temperature, and leave out anharmonicity and thermal expansion.", "An instability between the calculated wavevectors could be missed, as could a weak one to a uniform strain.", "The Debye temperature is that of a Debye spectrum with the same mean frequency, and can lie far from the usual one, which rests on the sound waves.", "The dispersion's lines are in the reciprocal axes of the conventional cell, and run from Γ up to the wave that doubles the primitive cell. A point with * is interpolated, which is least sure for the lowest branches, and can make a real mode imaginary. At ζ = 0 the longitudinal modes have their shift for that direction.", "Wavevectors q are in the reciprocal axes of the conventional cell.", "The remaining notes are on the crystal's structure and ground state.", "In a wide-gap oxide of Ti, V, Nb, Ta, Mo or W, the gap in r²SCAN is typically 0 to 15% below the measured edge of absorption, by our tests."], "structure": {"cell": {"a": 9.968, "b": 8.891, "c": 5.554, "beta": 109.84}, "sites": [["Ti", "4e", 0, 0.1019, 0.25], ["Ge", "8f", 0.2049, 0.4139, 0.2571], ["O", "8f", 0.1076, 0.0681, 0.6252], ["O", "8f", 0.1345, 0.4768, 0.9442], ["O", "8f", 0.1418, 0.23, 0.2447]], "relaxed_in": "r²SCAN", "starting_structure": "a calculated one from the Materials Project"}, "values": {"has_imaginary_modes": false, "highest_frequency_cm-1": 995, "optical_frequencies_at_gamma_cm-1": [62, 75, 95, 133, 155, 165, 170, 173, 193, 193, 203, 203, 204, 216, 242, 243, 257, 262, 264, 294, 312, 316, 324, 341, 360, 391, 416, 422, 428, 430, 440, 490, 494, 516, 524, 536, 549, 550, 555, 672, 690, 744, 763, 789, 839, 860, 883, 886, 921, 976, 981], "highest_longitudinal_frequency_at_gamma_cm-1": 995, "frequencies_at_zone_boundary_cm-1": {"q = (1, 0, 0)": [25, 33, 88, 89, 101, 104, 135, 149, 152, 168, 194, 195, 202, 204, 239, 239, 243, 246, 249, 262, 276, 295, 296, 306, 315, 320, 341, 353, 357, 388, 427, 430, 436, 464, 466, 483, 488, 541, 546, 554, 565, 582, 688, 709, 743, 785, 825, 858, 878, 886, 896, 978, 981, 987], "q = (1/2, 1/2, 1/2)": [28, 76, 77, 103, 108, 140, 143, 154, 182, 186, 196, 200, 208, 210, 211, 218, 226, 236, 238, 244, 262, 285, 287, 300, 308, 331, 341, 354, 383, 405, 424, 443, 450, 452, 495, 508, 510, 524, 534, 550, 556, 563, 682, 695, 755, 768, 802, 804, 882, 887, 958, 965, 972, 983], "q = (1/2, 1/2, 0)": [57, 58, 74, 81, 92, 120, 130, 141, 151, 163, 174, 175, 191, 218, 221, 223, 231, 243, 256, 264, 275, 278, 298, 301, 320, 328, 335, 350, 374, 402, 431, 434, 438, 460, 475, 494, 503, 529, 546, 559, 559, 567, 687, 739, 745, 768, 787, 857, 883, 885, 916, 958, 982, 984], "q = (1, 0, 1/2)": [66, 66, 113, 113, 138, 138, 152, 152, 176, 176, 196, 196, 206, 206, 210, 210, 231, 231, 262, 262, 282, 282, 308, 308, 316, 316, 346, 346, 381, 381, 441, 441, 449, 449, 482, 482, 512, 512, 537, 537, 569, 569, 697, 697, 768, 768, 805, 805, 888, 888, 971, 971, 973, 973], "q = (0, 0, 1/2)": [86, 86, 104, 104, 115, 115, 140, 140, 156, 156, 188, 188, 201, 201, 216, 216, 232, 232, 238, 238, 278, 278, 290, 290, 315, 315, 356, 356, 404, 404, 435, 435, 446, 446, 510, 510, 520, 520, 550, 550, 551, 551, 689, 689, 754, 754, 799, 799, 881, 881, 957, 957, 975, 975]}, "dispersion_cm-1": {"(ζ, 0, 0)": {"ζ = 0": [0, 0, 0, 62, 76, 95, 133, 155, 165, 173, 182, 193, 193, 203, 204, 216, 241, 242, 243, 257, 262, 264, 294, 312, 316, 324, 341, 367, 391, 416, 422, 428, 435, 440, 490, 516, 524, 529, 537, 549, 550, 555, 690, 744, 763, 787, 789, 860, 880, 886, 921, 922, 976, 981], "ζ = 1/2*": [49, 51, 62, 68, 93, 100, 135, 140, 141, 170, 172, 199, 200, 216, 219, 232, 236, 247, 251, 260, 260, 285, 290, 306, 321, 328, 329, 367, 368, 406, 421, 430, 447, 451, 481, 495, 502, 538, 545, 549, 561, 564, 686, 732, 746, 784, 810, 863, 879, 885, 900, 959, 976, 984], "ζ = 1": [25, 33, 88, 89, 101, 104, 135, 149, 152, 168, 194, 195, 202, 204, 239, 239, 243, 246, 249, 262, 276, 295, 296, 306, 315, 320, 341, 353, 357, 388, 427, 430, 436, 464, 466, 483, 488, 541, 546, 554, 565, 582, 688, 709, 743, 785, 825, 858, 878, 886, 896, 978, 981, 987]}, "(0, ζ, 0)": {"ζ = 0": [0, 0, 0, 62, 75, 95, 133, 155, 165, 170, 175, 193, 193, 203, 204, 209, 216, 242, 245, 257, 263, 264, 294, 312, 324, 341, 342, 360, 394, 416, 428, 430, 434, 440, 490, 494, 524, 536, 549, 550, 554, 611, 672, 690, 744, 763, 789, 839, 883, 886, 921, 968, 981, 995], "ζ = 1/2*": [23, 69, 73, 87, 94, 110, 139, 143, 162, 170, 176, 183, 196, 203, 213, 222, 226, 246, 256, 262, 264, 275, 302, 312, 314, 333, 339, 351, 376, 401, 423, 430, 443, 454, 475, 486, 507, 539, 549, 551, 559, 600, 687, 689, 744, 783, 789, 859, 885, 885, 898, 971, 980, 992], "ζ = 1": [25, 33, 88, 89, 101, 104, 135, 149, 152, 168, 194, 195, 202, 204, 239, 239, 243, 246, 249, 262, 276, 295, 296, 306, 315, 320, 341, 353, 357, 388, 427, 430, 436, 464, 466, 483, 488, 541, 546, 554, 565, 582, 688, 709, 743, 785, 825, 858, 878, 886, 896, 978, 981, 987]}, "(0, 0, ζ)": {"ζ = 0": [0, 0, 0, 62, 76, 95, 133, 155, 165, 171, 173, 193, 193, 203, 203, 208, 216, 242, 243, 262, 264, 265, 294, 312, 316, 324, 341, 391, 400, 416, 422, 428, 440, 481, 490, 516, 523, 524, 549, 550, 553, 555, 690, 696, 744, 763, 789, 841, 860, 886, 921, 962, 976, 981], "ζ = 1/4*": [48, 58, 79, 84, 117, 121, 132, 141, 150, 168, 171, 194, 194, 204, 216, 218, 222, 224, 235, 251, 268, 274, 291, 306, 319, 328, 336, 380, 403, 403, 426, 431, 445, 471, 497, 516, 517, 522, 542, 546, 557, 559, 689, 693, 747, 761, 791, 819, 866, 903, 920, 968, 974, 979], "ζ = 1/2": [86, 86, 104, 104, 115, 115, 140, 140, 156, 156, 188, 188, 201, 201, 216, 216, 232, 232, 238, 238, 278, 278, 290, 290, 315, 315, 356, 356, 404, 404, 435, 435, 446, 446, 510, 510, 520, 520, 550, 550, 551, 551, 689, 689, 754, 754, 799, 799, 881, 881, 957, 957, 975, 975]}}, "density_of_states": {"bin_width_cm-1": 50, "percent_of_modes": [1, 6, 7, 9, 11, 8, 7, 5, 6, 5, 7, 5, 0, 3, 2, 4, 2, 4, 2, 6]}, "mean_frequency_cm-1": 422, "mean_frequency_by_element_cm-1": {"Ti": 332, "Ge": 298, "O": 478}, "debye_temperature_of_the_mean_frequency_K": 809, "widest_gap_cm-1": 61, "branch_groups": [{"branches": 42, "range_cm-1": [0, 611], "kinetic_energy_percent": {"O": 60, "Ge": 26, "Ti": 14}}, {"branches": 12, "range_cm-1": [672, 995], "kinetic_energy_percent": {"O": 90}}], "zero_point_energy_meV_per_atom": 78.4, "vibrational_free_energy_meV_per_atom": {"50 K": 78, "100 K": 77, "200 K": 69, "298 K": 54, "600 K": -26, "1000 K": -185}, "vibrational_entropy_J_per_K_mol_atoms": {"50 K": 1.2, "100 K": 4.4, "200 K": 11.5, "298 K": 17.8, "600 K": 32.0, "1000 K": 43.8}, "isochoric_heat_capacity_J_per_K_mol_atoms": {"50 K": 2.6, "100 K": 7.0, "200 K": 13.7, "298 K": 17.6, "600 K": 22.4, "1000 K": 23.9}, "isochoric_specific_heat_at_298_K_J_per_g_K": 0.548, "mean_on_site_force_constant_N_per_m": {"Ti": 393, "Ge": 585, "O": 288}, "rms_displacement_along_one_axis_at_298_K_Å": {"Ti": 0.072, "Ge": 0.078, "O": 0.107}, "rms_displacement_along_one_axis_at_0_K_Å": {"Ti": 0.039, "Ge": 0.037, "O": 0.06}, "rms_displacement_by_axis_at_298_K_Å": {"Ti": {"a": 0.07, "b": 0.071, "c": 0.077}, "Ge": {"a": 0.072, "b": 0.091, "c": 0.072}, "O": {"a": 0.099, "b": 0.122, "c": 0.101}}}, "ground_state": {"method": "r²SCAN", "program": "dft", "energy_above_hull_meV_per_atom": 51, "magnetic_order": "none"}, "notes_on_the_results": {"notes": ["The zone's boundary is listed only where a wave doubles the cell. The softest mode there has 53% of its kinetic energy on O and 47% on Ge. O moves furthest.", "The remaining notes are on the crystal's structure and ground state.", "The crystal's relaxation began in space group P2_1/c with 36 atoms in the primitive cell, and ended within 0.03 Å of the higher symmetry of space group C2/c."]}, "run_times": {"this_property": ["r²SCAN single point, 29 runs (18 atoms, 4×4×4 k-mesh): 27 to 50 s each on 4 vCPUs (Intel Xeon), summing to 18 min.", "r²SCAN single point, 96 runs (36 atoms, 32 k-points): 8 to 43 s each on 16 vCPUs, summing to 43 min.", "r²SCAN DFPT permittivity and Born charges with their ground state (18 atoms, 36 k-points, further k-points of its own for the field's response): 19 s on 16 vCPUs (Intel Xeon).", "phonopy, phonon spectrum and thermal properties from given force constants (18 atoms): 5 s on 4 vCPUs (AMD EPYC).", "phonopy, phonon density of states from given force constants (18 atoms): 2 s on 4 vCPUs (AMD EPYC).", "phonopy, phonon dispersion from given force constants (18 atoms): 1 s on 4 vCPUs (AMD EPYC).", "Together these used 13 vCPU-hours."]}}